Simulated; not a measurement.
{"formula": "Ba2PtAg3", "space_group": "Fmmm", "property": "optical response and colour of a metal", "method": {"name": "r²SCAN", "program": "dft", "known_error": "In our tests on 21 metals, its reflectance near 633 nm missed the measured one by 4 percentage points in the median, but by 19 to 28 in copper, TiN and AuAl₂, and in an earlier test by 38 in VN."}, "notes": ["The spectrum is that of independent particles, without local fields or spin–orbit coupling. The free electrons' damping isn't calculated, but taken as 0.1 eV. The transitions between bands are smeared by 0.1 eV, and their lifetimes, which would smooth peaks and dips, are left out.", "A reflectance is a flat surface's at normal incidence, and the colour is that of its mirror reflection in daylight. They and ε are means over polarisations. The film is free-standing and has that mean ε, and the sunlight is AM1.5G. The sphere is far smaller than the wavelength, and a value for a range is a mean over photon energy.", "r²SCAN puts the filled d bands of Ag too high, so any transitions from them begin too low, in a true metal by some tenths of an eV.", "The lowest plasmon is taken as the first energy at which ε₁ rises through zero with an ε₂ under 2, or under 5 if that zero is sharp. The strongest peak of energy loss can lie far higher."], "values": {"unscreened_plasma_energy_of_free_electrons_eV": 3.61, "least_unscreened_plasma_energy_over_polarisations_eV": 2.83, "polarisation_of_plasmon_and_onset": "along b", "lowest_plasmon_eV": 7.63, "interband_onset_eV": null, "reflectance_percent": {"450 nm": 41, "550 nm": 46, "633 nm": 44, "650 nm": 44}, "permittivity_at_633_nm": {"ε1": 1.4, "ε2": 12}, "interband_ε2": {"0.5 eV": 13, "0.75 eV": 12, "1 eV": 11, "1.25 eV": 17, "1.5 eV": 15, "2 eV": 12, "3 eV": 8.4, "5 eV": 3.9}, "colour_CIELAB": {"L*": 73, "a*": -1, "b*": 4, "C*": 4}, "sunlight_absorbed_by_an_opaque_piece_percent": 52, "daylight_through_a_10_nm_film_percent": 38, "width_of_hyperbolic_range_eV": 0.0, "absorption_of_a_small_sphere_in_water_um2_per_um3": {"400 to 700 nm": 22, "700 to 1350 nm": 8.2}, "mean_interband_ε2_from_800_to_2500_nm": 14}, "structure": {"cell": {"a": 8.716, "b": 9.546, "c": 16.375}, "sites": [["Ba", "8f", 0.25, 0.25, 0.25], ["Ba", "8g", 0.2421, 0, 0], ["Pt", "8i", 0, 0, 0.1641], ["Ag", "8i", 0, 0, 0.3309], ["Ag", "16m", 0, 0.2494, 0.4158]], "relaxed_in": "r²SCAN", "starting_structure": "a calculated one from the Alexandria database"}, "ground_state": {"method": "r²SCAN", "program": "dft", "energy_above_hull_meV_per_atom": 32, "magnetic_order": "none"}, "notes_on_the_results": {"notes": ["The free electrons' plasma energy is 3.61 eV (2.8 along a, 4.1 along b and 3.7 along c). The plasmon is given for light polarised along b, where the crystal conducts best. That polarisation's ε₁ first rises through zero at 1.03 eV, but with an ε₂ of 16 that is too damped to count as a plasmon. The lowest zero that is sharp, or has little loss, is the plasmon at 7.63 eV. By axis, the lowest plasmons are: none under 8 eV (a zero at 0.86 eV is too damped) along a, 7.63 eV (a zero at 1.03 eV is too damped) along b and 7.69 eV (a zero at 1.00 eV is too damped) along c.", "Up to 8 eV, the mean ε₂ of the transitions between bands has a local peak of 18 at 1.4 eV. For light polarised along b, the ε₂ of the transitions between bands is already over 1 at 0.3 eV, the lowest energy that is looked at, so no onset is given. A clear window, in which it stays under 1 just above the plasmon, is looked for only where the plasmon lies under 5 eV.", "At 633 nm, by axis, ε is 6.7 + 8.7i along a, −1.2 + 14i along b and −1.3 + 14i along c. Depending on the polarisation, it reflects 34% along a, 50% along b and 50% along c, a contrast of 16 points.", "The absorption of a small sphere of it in water has no strong, clear peak between 0.5 and 5 eV, but rises to 82 μm² per μm³ by 5 eV. The sphere's plasmon needs ε₁ near −3.5 and a small ε₂.", "From 1.33 eV to 3.89 eV, ε₁ is negative for one polarisation and positive for another, and that is the widest of several such stretches. But to count as hyperbolic it has to be larger in size than ε₂ in both, and no such range is 0.05 eV wide. Within that stretch it comes nearest at 3.52 eV, where ε is 3.7 + 7.6i along a, −2.9 + 6.1i along b and −3.3 + 6.6i along c."]}, "run_times": {"this_property": ["r²SCAN single point with independent-particle optics (12 atoms, 192 k-points, 48-point k-mesh for the optics, 219 bands, k·p interpolation between the k-points): 3.2 min on 4 vCPUs (AMD EPYC)."]}}